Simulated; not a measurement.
{"formula": "Ba3CaS4", "space_group": "Cmmm", "property": "lattice thermal conductivity", "of": {"temperature_K": 600}, "method": {"name": "the phonons' Boltzmann equation with three-phonon, four-phonon and isotope scattering, and wave-like tunnelling between branches, on forces from r²SCAN+rVV10", "program": "The DFT code, phono3py 4.13 and FourPhonon 1.3, with our own scripts for the force constants", "known_error": "In our tests near 300 K, some in PBEsol, crystals that were too anharmonic for this method or had imaginary modes came out at 0.3 to 4 times the measured value."}, "notes": ["Ba and Ca are ordered here on sites with like surroundings, over which a real sample may mix them at random. The conductivity is the ordered model's. Scattering by disorder is left out, so the disordered alloy's may be several times lower, above all where it mixes unlike masses.", "An element's sites are numbered in the order in which the structure lists them.", "Wavevectors q are in the reciprocal axes of the conventional cell. After ≡ comes the shortest equivalent one.", "The remaining notes are on the crystal's structure and ground state.", "The gap in r²SCAN+rVV10 is typically 20 to 30% too narrow, by our tests."], "caution": "Some of these results are doubtful; see the notes after them.", "structure": {"cell": {"a": 8.818, "b": 12.45, "c": 4.403}, "sites": [["Ba", "2a", 0, 0, 0], ["Ba", "4f", 0.25, 0.25, 0.5], ["Ca", "2b", 0.5, 0, 0], ["S", "4h", 0.2669, 0, 0.5], ["S", "4i", 0, 0.2598, 0]], "relaxed_in": "r²SCAN+rVV10", "starting_structure": "a calculated one from the Alexandria database"}, "values": {"conductivity_W_per_m_K": null}, "ground_state": {"method": "r²SCAN+rVV10", "program": "dft", "energy_above_hull_meV_per_atom": 56, "magnetic_order": "none"}, "notes_on_the_results": {"notes": ["The conductivity isn't settled, since at 600 K the calculated widths of its phonons are on average 8.5% of their frequencies, and we trust this perturbation theory only up to 8%. Without four-phonon scattering, whose calculated rates are unsure once they are so high, the mean width would be 4.4%. The fitted force constants give no imaginary phonon.", "The solution itself came to 1.89 W/(m K), as a mean over directions. That and the figures below may be far off, and count as no values. In our tests, crystals that were too anharmonic mostly came out at 0.4 to 0.9 times their measured conductivities, but CuI at 4 times. The force constants were fitted to the forces in 140 randomly displaced supercells, with Born charges found by perturbation theory with r²SCAN.", "By direction, the solution came to 1.94 W/(m K) along a, 1.70 along b and 2.01 along c.", "The heat capacity is 1.35 MJ/(m³ K). In displacements as large as classical thermal motion's, the cubic forces are 26% of the harmonic ones. The strongest bonds set that figure, which says little of a loosely held atom. Over all the modes, most of which carry little heat, the phonons' widths are on average 8.5% of their frequencies, and would be 4.4% without four-phonon scattering. Four-phonon collisions make 15% of the scattering of those that carry the heat.", "Half of the heat is carried by phonons below 36 cm⁻¹, and nine tenths below 95, in a spectrum that reaches 284. Half is carried by free paths of over 33 nm, in modes that hold 0.73% of the heat capacity. Half is carried by phonons that are faster than 2.2 km/s, and half by those that live longer than 12 ps. These medians follow whichever modes still carry the heat, so more scattering can raise them.", "By frequency, in steps of 20 cm⁻¹ from zero, the shares of the heat are 25, 31, 19, 8, 8 and 4%, with 4% above 120. By branch, counted from the lowest at each wavevector, the first 6 carry 45, 21, 14, 2, 2 and 2%, and the other 18 together 14%.", "These are the 8 modes with the largest shares of the heat on this mesh of 1,530 wavevectors, each with its number of equivalent wavevectors, its frequency, speed and lifetime, and their joint share: branch 1 at q = (0, 0, 1/17), ×2, 10 cm⁻¹, 2.2 km/s, 320 ps, 3.6%; branch 1 at q = (1/9, 1/5, 1/17), ×8, 18 cm⁻¹, 2.2 km/s, 84 ps, 3.1%; branch 2 at q = (0, 1/5, 0), ×2, 12 cm⁻¹, 2.2 km/s, 220 ps, 3.1%; branch 2 at q = (1/9, 0, 1/17), ×4, 14 cm⁻¹, 2.2 km/s, 160 ps, 3.0%; branch 1 at q = (0, 1/5, 0), ×2, 12 cm⁻¹, 2.2 km/s, 210 ps, 2.9%; branch 1 at q = (1/9, 0, 1/17), ×4, 14 cm⁻¹, 2.2 km/s, 160 ps, 2.9%; branch 1 at q = (1/9, 0, 0), ×2, 10 cm⁻¹, 2.3 km/s, 240 ps, 2.6%; branch 3 at q = (1/9, 0, 0), ×2, 19 cm⁻¹, 4.6 km/s, 32 ps, 1.4%. The modes nearest Γ also stand for the longer waves that the mesh misses, so their shares, and those of the lowest frequencies, depend on the mesh. The four-phonon rates are sampled at random, so the lifetime and share of a mode that is scattered mostly that way can be far off.", "It would be 18% higher without four-phonon scattering, the same with one isotope of each element, and the same by relaxation times. Tunnelling between modes gives 10% of it, or 0.18 W/(m K), which is left out of the shares of the heat above. Our own correction for the longest sound waves, which phono3py's mesh samples poorly, gives 11% of the conductivity. In grains of 100 nm, whose walls scatter every phonon, it is 1.28 W/(m K), or 68% as much. That includes 0.18 W/(m K) of tunnelling, which was calculated again with the walls' scattering added to the modes' widths. Of the heat in those grains, tunnelling aside, half is carried below 49 cm⁻¹ and nine tenths below 107, and the lowest three branches carry 71%. With tunnelling, the conductivity within such a grain is 1.34 W/(m K) along a, 1.13 along b and 1.37 along c. Tunnelling isn't calculated again for the mean values without four-phonon scattering and with one isotope of each element, but is held at 0.18 W/(m K).", "By the fitted force constants, the lowest optical mode at Γ is 65 cm⁻¹, moving the atoms mostly along c, with 87% of its kinetic energy on Ba (57% on Ba1 and 30% on Ba2) and 12% on S; and the lowest mode of the waves that double the cell, at the zone-boundary point q = (1, 0, 0) ≡ (0, 1, 0), is 47 cm⁻¹, moving the atoms mostly along a, with 85% of its kinetic energy on Ba (85% on Ba2) and 15% on S (15% on S2). A mode can be low because its atoms are heavy, so these shares needn't show which atom is held most loosely.", "At 600 K its phonons are strongly damped. Heat then also shifts their frequencies, which is left out, and can change the value by a third or more.", "A separate calculation of its harmonic spectrum, by frozen waves, found no imaginary mode at its own wavevectors."]}, "run_times": {"this_property": ["Drawing of randomly displaced supercells: 1 s on 4 vCPUs (AMD EPYC).", "r²SCAN+rVV10 single point, 124 runs: from 5 s (40 atoms, 2×2×2 k-mesh) to 25 s (24 atoms, 3×3×3 k-mesh) on 16 vCPUs, summing to 23 min.", "r²SCAN+rVV10 single point, 20 runs (24 atoms): from 16 s to 23 s (both of those: 2×2×2 k-mesh) on 4 vCPUs (Intel Xeon), summing to 6.8 min.", "r²SCAN DFPT permittivity and Born charges with their ground state (8 atoms, 54 k-points, further k-points of its own for the field's response): 15 s on 16 vCPUs (Intel Xeon).", "phono3py and FourPhonon, phonon Boltzmann transport with three-phonon scattering and randomly sampled four-phonon processes, after a fit of force constants to given forces (8 atoms, 1,530 three-phonon q-points): 3.7 min on 16 vCPUs (AMD EPYC).", "Together these used 7.5 vCPU-hours."]}}